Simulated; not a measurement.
{"fragment": "CH3C(CH3)NCHC", "formula": "C5H7N", "face": "CoSi₂(111)", "about": "Part of a network of reactions for the thermal atomic layer deposition of CoSi2 on itself. The slab was cut from the crystal at rev-vdW-DF2's lattice (a = 5.349 Å), and is 10.7 Å thick, with its lowest 50% of atoms held and Si outermost. In rev-vdW-DF2 it had the lowest surface energy of 18 endings of 9 low-index faces that aren't polar, each in its smallest cell, at chemical potentials midway between those of the film's equilibria with its two neighbouring solids. In rev-vdW-DF2's tests of this slab with Cl, CO and an adatom, a finer k-mesh than the energies' moved an energy of adsorption by up to 0.02 eV (1.6%), a wider cell (where the site was the same) by 0.01 eV (1.2%), and more held layers by 0.09 eV (7.5%), where the percentages are of those energies' mean size.", "method": "Plane-wave PAW DFT. rev-vdW-DF2 made the structures and vibrations, from starts that learned potentials proposed, and r²SCAN+rVV10, optB88-vdW and RPBE are single points on those structures. optB88-vdW is close kin to rev-vdW-DF2, so their agreement shows little, and RPBE has no dispersion, so it binds large fragments too weakly. A star marks what is adsorbed. Each fragment is alone in its cell on a clean face, where a film that grows is crowded and rough. Energies are electronic, with no zero-point energy unless they say so. The slab is Co36Si72, with its lowest 54 atoms held, in a cell of 1.12 nm² by 30 Å, with a dipole correction. Its k-mesh is 2×2 shifted for structures and 3×3 shifted for energies, which are extrapolated from a Gaussian smearing of 0.2 eV. Each energy had a search for lower electronic states. rev-vdW-DF2's also tested for a magnet, and the other methods have spin only where it found one. Free molecules and solids were relaxed in rev-vdW-DF2 too, in cells and meshes of their own, and each method has one cutoff for them and the slab. Atoms count as bonded within 1.22 times the sum of their covalent radii plus 0.1 Å, and hollows of different stacking aren't told apart. Wavenumbers are with the slab held still, so by the reduced mass the stretch of a bond to one of its atoms is too low, by up to about half where that atom is much the lighter.", "search": "The learned potential PET-MAD relaxed 112 starts, which were made by docking it at random sites. It then tried 96 changes to the lowest. Another learned potential relaxed 144 more starts. DFT relaxed 3 of the proposed structures.", "known_errors": ["Against 9 binding energies of H, O and small molecules on Ru, Rh and Ir, derived from measurements, the mean absolute error was 0.33 eV (29% of the mean size) in rev-vdW-DF2, 0.49 (43%) in r²SCAN+rVV10, 0.33 (29%) in optB88-vdW and 0.29 (25%) in RPBE. In rev-vdW-DF2, all of them were too strong. RPBE's error is mostly that of NH₃ and two alkanes, which it binds too weakly or not at all. In rev-vdW-DF2, 7 differences between them of over 0.2 eV (0.61 on average) were 25% off, and 100% had the right sign. So rev-vdW-DF2 missed our pass mark (0.2 eV and 25%, with differences under 50% off and 85% right in sign). Trends between faces are barely tested. No measured case had a halogen, a precursor or a large ligand, or was on Mo or a compound.", "A random 75 early fragments were searched again, about three times as hard and from another seed. In rev-vdW-DF2 that found a state over 0.1 eV lower (3% of a mean formation energy) in 6 of them, by at most 0.8 eV. The larger ones among them had had about 50 to 65 starts on PET-MAD, where later ones have 112."], "first_starts_that_became_something_else_on_PET-MAD": {"CH3C(CH3)NCCH*": 4}, "formation_energy_eV": {"reaction": "5 CH4(g) + NH3(g) → CH3C(CH3)NCHC* + 8 H2(g)", "rev-vdW-DF2": 5.24, "r²SCAN+rVV10": 5.84, "optB88-vdW": 5.17, "RPBE": 6.92, "range": "1.75 eV, 30% of their mean size (0.67 eV without RPBE)", "signs": "agree"}, "in_rev-vdW-DF2": {"bonded": "C to 1 Co and 1 Si; N to 1 Si", "bonds_to_the_slab_Å": {"C1–Si(s)": [1.83], "C1–Co(s)": [1.91], "N4–Si(s)": [1.94]}, "own_bonds_Å": {"C1–C2": 1.35, "C2–N4": 1.41, "N4–C5": 1.32, "C5–C6": 1.5, "C5–C10": 1.48}, "bader_charge_e": -1.2, "bader_charges_e": {"C1": -0.93, "C2": 0.31, "N4": -1.4, "C5": 0.57, "C6": 0.02, "C10": -0.01}, "work_function_eV": {"clean": 5.15, "with_it": 3.84}, "d_band_centre_of_the_bonded_atoms_when_clean_eV": -1.26, "largest_move_of_a_slab_atom_Å": 0.17, "structure_Å": "C1 0.00 0.00 1.08; C2 -0.05 0.81 2.16; H3 -0.69 0.65 3.03; N4 0.61 2.06 2.06; C5 0.79 2.86 3.08; C6 0.44 2.41 4.46; H7 0.92 3.05 5.21; H8 -0.65 2.47 4.63; H9 0.74 1.36 4.63; C10 1.27 4.24 2.86; H11 2.16 4.24 2.20; H12 1.51 4.75 3.80; H13 0.51 4.84 2.31; Co(s) 0.88 0.17 -0.60; Si(s) -1.12 -1.08 0.11; Si(s) 0.87 2.35 0.16"}, "run_times": ["a search for a fragment's poses with the learned potential PET-MAD (121 atoms): 1,671 s on 16 vCPUs (AMD EPYC).", "relaxations with a learned potential, and not DFT (121 atoms): 19 s on one shared H100.", "rev-vdW-DF2 relaxation of a slab, 4 runs (108 to 121 atoms): 32 to 239 s each on 16 vCPUs (AMD EPYC).", "rev-vdW-DF2 single point on a slab, with a search for lower electronic states, 3 runs (108 to 121 atoms): 27 to 418 s each on 16 vCPUs (AMD EPYC).", "r²SCAN+rVV10 single point on a slab, with a search for lower electronic states, 2 runs (108 to 121 atoms): 159 to 186 s each on 16 vCPUs (AMD EPYC).", "optB88-vdW single point on a slab, with a search for lower electronic states, 2 runs (108 to 121 atoms): 43 to 160 s each on 16 vCPUs (AMD EPYC, Intel Xeon).", "RPBE single point on a slab, with a search for lower electronic states, 2 runs (108 to 121 atoms): 38 to 143 s each on 16 vCPUs (AMD EPYC, Intel Xeon).", "rev-vdW-DF2 force constants of an adsorbate by finite differences in the DFT code, 3 runs (121 atoms): 720 to 1,359 s each on 16 vCPUs (Intel Xeon)."]}